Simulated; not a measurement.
{"formula": "TlCu2O4", "space_group": "C2/c", "property": "magnetic ordering temperature, exchange couplings and magnons", "method": {"name": "r²SCAN fit to collinear orders' energies, with a classical Monte Carlo", "program": "The DFT code and UppASD 6.0.2", "known_error": "Our tests had too few crystals with such spins to give its error."}, "notes": ["The couplings are from the energies of collinear orders, with the relaxed crystal held. 20 runs were made, in cells of up to 28 atoms. The k-meshes have 60 to 120 points.", "The magnons are from linear spin-wave theory without anisotropy.", "This fit gave KCuF₃ five times its measured temperature, so with spins on Cu its temperatures may be far too high.", "The Curie–Weiss temperature is much rougher than an ordering temperature, and can have the wrong sign where couplings compete.", "A coupling's neighbours are the number of such pairs that an atom of its first site has, on average.", "With the same couplings, quantum spins S would have mean-field and Curie–Weiss temperatures (S + 1)/S times as large as these classical ones.", "An element's sites are numbered as they come in the structure.", "The values leave out spin–orbit coupling.", "The remaining notes are on the crystal's structure and ground state.", "r²SCAN can choose the wrong magnetic order, or give one to a crystal that really has none."], "caution": "Some of these results are doubtful; see the notes after them.", "structure": {"cell": {"a": 7.847, "b": 9.66, "c": 5.563, "beta": 133.53}, "sites": [["Tl", "4e", 0, 0.3744, 0.25], ["Cu", "4a", 0, 0, 0], ["Cu", "4c", 0.25, 0.25, 0], ["O", "8f", 0.1547, 0.174, 0.1922], ["O", "8f", 0.2126, 0.4208, 0.109]], "relaxed_in": "r²SCAN", "starting_structure": "a calculated one, made by putting other elements into a structure from the Materials Project or the Crystallography Open Database and relaxing it with the learned potential PET-OMat"}, "values": {"neel_temperature_K": 48, "mean_field_temperature_K": 79, "curie_weiss_temperature_K": -48, "model_keeps_the_order": true, "magnon_bandwidth_meV": 53, "fastest_magnon_speed_km_per_s": 19, "slowest_magnon_speed_km_per_s": 9.8, "mean_spins_with_what_they_induce_μB": {"Cu1": 1.0}, "chief_couplings": [{"pair": "Cu1–Cu1", "distance_Å": 2.78, "neighbours": 2, "spins": "opposed", "J_meV": -6.9}, {"pair": "Cu1–Cu1", "distance_Å": 5.56, "neighbours": 2, "spins": "parallel", "J_meV": -0.82}, {"pair": "Cu1–Cu1", "distance_Å": 5.61, "neighbours": 4, "spins": "opposed", "J_meV": 0.74}, {"pair": "Cu1–Cu1", "distance_Å": 6.22, "neighbours": 2, "spins": "parallel", "J_meV": 0.59}, {"pair": "Cu1–Cu1", "distance_Å": 6.26, "neighbours": 2, "spins": "opposed", "J_meV": -2.76}, {"pair": "Cu1–Cu1", "distance_Å": 6.29, "neighbours": 2, "spins": "parallel", "J_meV": 2.82}, {"pair": "Cu1–Cu1", "distance_Å": 6.29, "neighbours": 2, "spins": "parallel", "J_meV": -0.57}]}, "ground_state": {"method": "r²SCAN", "program": "dft", "energy_above_hull_meV_per_atom": 0, "magnetic_order": "antiferromagnetic"}, "notes_on_the_results": {"notes": ["Some of its fitted couplings may be false, so none of these values can be relied on.", "They are fitted to E = −Σ J e·e over pairs of unit vectors, so a positive J favours parallel spins. There are 9 couplings, out to 6.3 Å, which take in those of longer bonds. Of the couplings, 2 are too small to tell from none, and taken as none. The fit misses the energies by 0.31 meV per spin, where those energies span 25 meV per spin. So large a misfit could hide weak couplings that matter, so the results are rough.", "All of one atom's couplings add up to: Cu1 +20.4 meV. In such a sum each counts as positive where it favours this order. In the model, parallel spins lie 16 meV per spin above this order, with the structure held.", "In the model this order is stable against every small turn, so no spiral, canting or other order lies lower.", "The fit has strong couplings of opposite signs at about 6.3 Å. They may stand in for a longer bond that it lacks, in which case its ordering temperature and magnons may be far off.", "The remaining notes are on the crystal's structure and ground state.", "Without a U, the gap in r²SCAN of a compound with moments on an open d shell can be several times too narrow."]}, "run_times": {"this_property": ["r²SCAN single point, 19 runs (spin-polarised): from 8 s (28 atoms, 60 k-points) to 39 s (28 atoms, 80 k-points) on 16 vCPUs, summing to 5.8 min.", "r²SCAN single point (14 atoms, 120 k-points, spin-polarised): 28 s on 4 vCPUs (Intel Xeon).", "UppASD, classical Heisenberg Monte Carlo temperature scan with the model's ground state and spin waves (2 spins and 16 couplings per cell, supercells of some thousands of spins): 20 s on 16 vCPUs (AMD EPYC).", "Together these used 1.7 vCPU-hours."]}}